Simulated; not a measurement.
{"formula": "Zr3NiPt2ZnAl2", "space_group": "Amm2", "property": "surface energy and work function", "of": {"face": "(1 3 1)", "terminations": ["NiAl, with Zr at 0.53 Å beneath it as cut", "2 Pt, with 2 Zr at 0.25 Å beneath it as cut"]}, "method": {"name": "r²SCAN on a slab", "program": "dft", "known_error": "In our r²SCAN tests, work functions were 0.2 eV too low on average and up to 0.7 (37 faces of 16 crystals), and five elements' mean surface energies within 21% of measurement; compounds' are untested."}, "notes": ["The slab has no spin, so any moment that Ni would take up at the face is left out.", "The surface stress is rough: in our test on one face of a metal, it went from 0.8 to 1.9 N/m with the mesh and the thickness.", "The slab's two sides differ, so its energy and stress are their means, and any pair of numbers is in the order of the terminations.", "The slab is bare and stoichiometric. A learned potential (PET-OMat) chose its cut and starting positions, from which r²SCAN relaxed it, with its middle held. A reconstruction may have been missed, and no other thickness was tried.", "The values leave out spin–orbit coupling."], "values": {"mean_surface_energy_J_per_m2": 1.8, "work_function_eV": [4.3, 4.16], "mean_tensile_surface_stress_averaged_over_directions_N_per_m": 1.7, "outer_atoms_move_out_from_slab_middle_A": [{"Al": -0.14, "Ni": -0.28}, {"Pt": -0.14}]}, "structure": {"cell": {"a": 3.517, "b": 12.203, "c": 7.127}, "sites": [["Zr", "2a", 0, 0, 0], ["Zr", "4d", 0, 0.1959, 0.3925], ["Ni", "2a", 0, 0, 0.5992], ["Pt", "4e", 0.5, 0.1699, 0.0902], ["Zn", "2b", 0.5, 0, 0.3439], ["Al", "4e", 0.5, 0.1211, 0.718]], "relaxed_in": "r²SCAN", "starting_structure": "a calculated one from the Open Quantum Materials Database", "slab": {"atoms": 45, "thickness_A": 12.5, "surface_cell": {"a": 7.89, "b": 7.95, "gamma": 102.0}}}, "ground_state": {"method": "r²SCAN", "program": "dft", "energy_above_hull_meV_per_atom": 0, "magnetic_order": "none"}, "notes_on_the_results": {"notes": ["The cut breaks 9.8 Zr–Al (3.05 to 3.10 Å), 9.8 Zr–Pt (2.79 to 2.80 Å), 6.5 Zr–Zr (3.52 to 3.68 Å), 4.9 Zr–Zn (2.99 to 3.02 Å), 3.3 Ni–Al (2.45 Å), 1.6 Al–Al (2.96 Å), 1.6 Ni–Zn (2.53 Å), 1.6 Pt–Al (2.71 Å), 1.6 Pt–Zn (2.75 Å), 1.6 Zn–Al (3.05 Å) and 1.6 Zr–Ni (2.81 Å) bonds per nm², for the two new faces together."]}, "run_times": {"this_property": ["The learned potential PET-OMat, first guess at the structure, which DFT may not use (9 atoms): 10 s on 4 vCPUs (AMD EPYC).", "The learned potential PET-OMat, screening and relaxations of candidate slabs, 3 runs (at most 112 atoms): from 55 s (1 face) to 3.2 min (12 faces) on 16 vCPUs, summing to 5.1 min.", "r²SCAN relaxation in a fixed cell, 6 runs (cell with vacuum): from 49 s (27 atoms, 66 k-points, 5 steps) to 4.8 min (54 atoms, 33 k-points, 6 steps) on 16 vCPUs, summing to 15 min.", "r²SCAN single point, 11 runs: from 47 s (27 atoms, 128 k-points, cell with vacuum) to 4.9 min (54 atoms, 64 k-points, cell with vacuum) on 16 vCPUs, summing to 22 min.", "Together these used 11 vCPU-hours.", "These runs were for 6 cuts of its faces together."]}}